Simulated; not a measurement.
{"material": "amorphous SiO₂/largely crystalline HfO₂ with an oxide layer of 75% V and 25% Sc", "family": "dipole layers between amorphous silica and largely crystalline hafnia", "design": {"dopant": "V", "codopant": "Sc", "share": 25}, "added_cations_1e14_per_cm2": {"Sc": 1.81, "V": 5.44}, "method": "Learned potentials made this structure. NEP89 quenched the two films, and PET-MAD relaxed them, and then, with every mass set to 25 u, melted the middle of the stack at 5000 K, held it at 3200 K for 4.5 ps, cooled it to 1400 K in 9 ps and then to 100 K, and relaxed it. r²SCAN at 500 eV (PAW, Γ point, dipole correction) then relaxed it for up to 12 steps, towards 0.12 eV/Å. Atoms tagged 0 stayed where the potentials put them, and those tagged 2 moved as one body. The undoped stacks' and crystalline oxides' values were calculated beforehand in the DFT code, with the same PAW files. A threshold shift is the vacuum step of a blank, which is the same stack with a layer of HfO₂, less this stack's.", "check_against_measurements": "This method missed its check: for six elements, differences between mean shifts were 0.32 V off, where 0.25 was allowed and predicting no change gives 0.44. That supports a large change's direction, and not its size. The other quantities are unchecked. Measured with Sc alone, in other stacks: −0.05 V for a whole film of its oxide, with fixed charge taken out (Adachi et al., ECS Transactions 11(4), 157, 2007). No measured shift was compared for V.", "limits": "There is no silicon channel, gate metal or fixed charge, and the layer was put at the interface by hand. The potentials have no explicit long-range electrostatics. PET-MAD's energies favour large dipoles more than r²SCAN's do, so it probably exaggerates differences between layers. The slab's free faces can set its gap. The melt's height is fixed by an assumed volume for each oxide, which the added thickness mostly repeats.", "note": "This is one small glass. Its step scatters from glass to glass by 0.6 to 1.2 V, depending on the layer, so only the mean of many is a prediction. A state's shares are as the DFT code divides it among the atoms, and another division would give other shares.", "zero_of_the_shifts": "The blank only adds HfO₂ to HfO₂, which should shift nothing, yet its vacuum step lies 0.26 ± 0.05 V from that of the stack with no layer, for an unknown cause. So the zero of these shifts is unsure by about that much, and those from the blank were mostly more negative than the measured ones. This layer's mean shift is negative from the blank and positive from the stack with no layer, so the calculation doesn't show which way it moves a threshold.", "threshold_shift_of_all_cells_V": {"mean": -0.127, "standard_error": 0.072, "cells": 121, "mean_from_the_stack_with_no_layer": 0.141}, "r2SCAN": {"vacuum_step_hafnia_less_silica_eV": -1.94, "slab_gap_eV": 1.582, "highest_filled_state_shares": {"O": 0.96, "Si": 0.01, "Hf": 0.01, "V": 0.02, "Sc": 0.01}, "lowest_empty_state_shares": {"O": 0.24, "Si": 0.0, "Hf": 0.03, "V": 0.73, "Sc": 0.0}, "threshold_shift_V": 0.321, "largest_force_left_eV_per_angstrom": 0.11, "dopants": {"Sc": {"effective_coordination_number": 4.52, "oxygen_bond_angstrom": 2.018, "share_of_its_oxygens_on_Si": 0.3, "share_of_its_oxygens_on_Hf": 0.0}, "V": {"effective_coordination_number": 4.2, "oxygen_bond_angstrom": 1.749, "share_of_its_oxygens_on_Si": 0.21, "share_of_its_oxygens_on_Hf": 0.46}}, "Si_O_Si_bridges": 43, "oxygens_on_one_Si": 10, "O_O_bonds": 0}, "structure_from_the_learned_potentials": {"cell_angstrom": [10.5, 10.5, 30.0], "elements": "O O O O O O Si Si O Si Si O Si Si O O O Si O O O O O Si O Si O O O O O O Si O O Si Si Si O Si O O O O Si O O O Si O O Si Si Si O Si O O O Si O Si O O O Si O O O Si O O O Hf O Hf O O Hf O O O O O Hf Hf O O O O O O Hf O Hf O O O O Hf O O O O O O Hf Hf Hf Hf O O Hf O O O Hf Hf O O O Hf O O O Hf Hf Hf O Hf O O O Hf Hf O O Hf O O O O O Hf V O O O O O O O V Sc V O V O O V O O O O O O O V Sc O", "tags": "01001011010111000000111110000110010111011001010100001110001000111111111121122112221212221211211211112221111212112222212221212222212112111211211111111111111111111111111111", "positions_angstrom": [[6.141, 8.973, 7.56], [8.726, 2.822, 13.603], [9.391, 1.949, 9.32], [10.166, 5.298, 6.514], [0.884, 7.703, 10.112], [6.963, 2.756, 8.672], [8.338, 3.204, 9.46], [10.195, 10.496, 12.562], [1.742, 6.793, 5.742], [4.272, 8.78, 10.776], [8.683, 5.002, 7.12], [9.0, 0.198, 11.45], [8.675, 3.998, 12.431], [4.476, 1.034, 12.11], [5.403, 3.307, 6.714], [3.148, 7.397, 7.918], [1.824, 9.548, 8.243], [3.17, 6.574, 6.514], [3.683, 3.306, 8.692], [4.172, 9.455, 9.309], [2.908, 8.412, 11.537], [4.201, 2.654, 15.534], [7.701, 5.122, 13.078], [3.532, 3.282, 10.29], [5.004, 7.35, 10.461], [0.199, 6.823, 6.264], [8.494, 9.266, 6.836], [4.538, 7.1, 5.786], [6.724, 8.22, 5.264], [1.79, 3.75, 13.101], [5.881, 6.672, 16.553], [7.877, 6.436, 6.898], [0.592, 8.653, 8.83], [2.064, 2.765, 10.739], [10.077, 9.801, 9.313], [9.036, 0.405, 9.821], [1.393, 7.896, 11.647], [3.114, 9.522, 15.756], [7.638, 0.006, 9.074], [6.104, 5.111, 12.735], [2.937, 8.64, 17.191], [3.407, 5.007, 6.766], [8.854, 4.558, 8.693], [1.356, 6.502, 12.482], [5.357, 8.448, 6.203], [5.544, 3.782, 13.493], [4.016, 9.436, 6.545], [5.406, 1.258, 13.406], [8.147, 7.855, 6.054], [7.968, 3.675, 6.434], [6.979, 1.038, 6.727], [7.304, 10.127, 7.548], [1.795, 2.328, 12.29], [5.022, 5.752, 10.177], [3.484, 8.543, 14.589], [4.506, 4.257, 7.681], [0.11, 7.644, 7.666], [5.345, 5.358, 8.594], [5.163, 6.284, 13.204], [3.329, 9.028, 7.993], [9.567, 7.525, 5.286], [6.842, 2.643, 7.062], [8.129, 3.356, 11.053], [9.77, 10.323, 14.16], [0.392, 1.398, 18.837], [5.349, 2.498, 14.438], [3.704, 4.882, 10.65], [0.468, 1.427, 12.466], [6.165, 5.098, 11.104], [0.808, 5.085, 13.111], [4.877, 10.037, 11.615], [4.6, 2.22, 10.967], [10.346, 3.654, 24.734], [3.464, 9.509, 19.261], [10.387, 5.332, 20.906], [10.344, 10.344, 23.208], [5.095, 9.226, 22.921], [6.902, 5.367, 21.09], [5.102, 6.878, 20.624], [5.094, 6.504, 22.722], [5.095, 3.974, 22.912], [6.843, 3.655, 24.731], [3.485, 2.726, 20.784], [8.594, 9.229, 22.915], [5.143, 1.518, 20.609], [6.845, 5.093, 23.202], [10.347, 6.46, 24.673], [10.342, 1.211, 24.685], [6.791, 2.697, 20.854], [1.594, 9.224, 22.916], [1.571, 8.738, 19.296], [3.307, 5.462, 21.1], [1.594, 7.752, 24.305], [3.308, 0.186, 21.006], [3.481, 4.256, 19.41], [8.596, 3.979, 22.919], [2.382, 6.081, 18.883], [8.608, 2.987, 19.217], [6.366, 8.31, 14.692], [6.857, 9.34, 19.193], [5.102, 1.253, 22.724], [8.595, 6.507, 22.719], [3.342, 8.9, 24.736], [10.336, 7.897, 20.823], [3.391, 8.046, 20.901], [8.642, 8.162, 19.025], [6.887, 4.19, 19.472], [1.595, 2.505, 24.31], [8.619, 6.811, 20.575], [5.094, 7.753, 24.308], [8.581, 7.093, 15.948], [5.223, 2.935, 18.808], [10.347, 5.091, 23.202], [3.345, 6.458, 24.677], [1.599, 6.501, 22.719], [10.343, 8.902, 24.732], [3.345, 10.338, 23.207], [10.148, 9.457, 19.26], [6.844, 6.461, 24.676], [6.845, 8.902, 24.734], [8.596, 1.259, 22.724], [1.63, 1.635, 20.601], [1.597, 3.972, 22.915], [6.795, 0.138, 21.065], [3.346, 3.652, 24.732], [3.346, 5.09, 23.202], [8.594, 7.757, 24.304], [5.096, 2.507, 24.306], [3.347, 1.21, 24.677], [8.534, 1.468, 20.634], [1.591, 1.252, 22.727], [5.222, 0.331, 18.943], [1.454, 3.541, 19.719], [6.845, 10.344, 23.209], [4.237, 1.747, 17.333], [8.632, 5.348, 19.133], [1.015, 1.852, 16.268], [8.595, 2.506, 24.311], [10.215, 9.762, 17.035], [10.396, 0.151, 21.0], [6.849, 1.212, 24.684], [6.937, 9.2, 17.233], [2.842, 3.319, 17.642], [1.699, 7.033, 20.655], [2.259, 6.94, 17.302], [5.042, 8.267, 19.093], [2.966, 1.271, 12.698], [0.633, 6.949, 17.046], [6.621, 2.196, 15.462], [8.405, 4.072, 16.14], [0.519, 9.129, 12.275], [5.188, 5.414, 19.21], [7.033, 7.842, 16.131], [4.694, 7.049, 14.884], [8.281, 2.661, 15.291], [0.26, 5.288, 14.597], [1.171, 2.558, 17.764], [2.75, 0.98, 18.596], [9.153, 1.466, 16.085], [10.09, 3.992, 19.705], [4.171, 0.094, 16.273], [3.03, 6.108, 16.142], [10.105, 4.626, 12.106], [10.186, 2.75, 21.028], [8.47, 0.189, 19.131], [0.086, 3.978, 17.815], [6.874, 7.891, 20.771], [0.034, 0.203, 15.724], [9.783, 5.62, 16.214], [1.655, 10.17, 15.36]]}, "structure_after_r2SCAN": {"cell_angstrom": [10.5, 10.5, 30.0], "elements": "O O O O O O Si Si O Si Si O Si Si O O O Si O O O O O Si O Si O O O O O O Si O O Si Si Si O Si O O O O Si O O O Si O O Si Si Si O Si O O O Si O Si O O O Si O O O Si O O O Hf O Hf O O Hf O O O O O Hf Hf O O O O O O Hf O Hf O O O O Hf O O O O O O Hf Hf Hf Hf O O Hf O O O Hf Hf O O O Hf O O O Hf Hf Hf O Hf O O O Hf Hf O O Hf O O O O O Hf V O O O O O O O V Sc V O V O O V O O O O O O O V Sc O", "tags": "01001011010111000000111110000110010111011001010100001110001000111111111121122112221212221211211211112221111212112222212221212222212112111211211111111111111111111111111111", "positions_angstrom": [[6.141, 8.973, 7.56], [8.816, 3.093, 13.595], [9.391, 1.949, 9.32], [10.166, 5.298, 6.514], [0.922, 7.737, 10.128], [6.963, 2.756, 8.672], [8.346, 3.208, 9.447], [10.265, 10.577, 12.541], [1.742, 6.793, 5.742], [4.282, 8.826, 10.782], [8.683, 5.002, 7.12], [9.062, 0.277, 11.452], [8.867, 4.162, 12.316], [4.647, 1.05, 12.076], [5.403, 3.307, 6.714], [3.148, 7.397, 7.918], [1.824, 9.548, 8.243], [3.17, 6.574, 6.514], [3.683, 3.306, 8.692], [4.172, 9.455, 9.309], [2.91, 8.573, 11.576], [4.334, 3.077, 15.08], [8.052, 5.45, 12.868], [3.664, 3.257, 10.288], [4.914, 7.364, 10.474], [0.199, 6.823, 6.264], [8.494, 9.266, 6.836], [4.538, 7.1, 5.786], [6.724, 8.22, 5.264], [1.961, 3.779, 13.106], [6.219, 7.463, 16.315], [7.877, 6.436, 6.898], [0.592, 8.653, 8.83], [2.199, 2.761, 10.75], [10.077, 9.801, 9.313], [9.043, 0.41, 9.811], [1.426, 7.968, 11.655], [3.356, 10.145, 15.512], [7.638, 0.006, 9.074], [6.445, 5.38, 12.6], [3.078, 9.173, 16.855], [3.407, 5.007, 6.766], [8.854, 4.558, 8.693], [1.492, 6.557, 12.462], [5.357, 8.448, 6.203], [6.038, 3.934, 13.217], [4.016, 9.436, 6.545], [5.651, 1.399, 13.297], [8.147, 7.855, 6.054], [7.968, 3.675, 6.434], [6.979, 1.038, 6.727], [7.304, 10.127, 7.548], [1.963, 2.354, 12.301], [5.099, 5.792, 10.161], [3.934, 9.277, 14.345], [4.506, 4.257, 7.681], [0.11, 7.644, 7.666], [5.345, 5.358, 8.594], [5.505, 6.481, 13.206], [3.329, 9.028, 7.993], [9.567, 7.525, 5.286], [6.842, 2.643, 7.062], [8.201, 3.43, 11.043], [9.853, 10.577, 14.156], [0.764, 2.067, 18.547], [5.608, 2.746, 14.18], [3.918, 4.814, 10.74], [0.63, 1.454, 12.446], [6.407, 5.37, 10.98], [0.976, 5.108, 13.043], [4.999, 10.036, 11.608], [4.747, 2.177, 10.884], [10.713, 4.518, 24.377], [3.832, 10.32, 18.826], [10.749, 6.153, 20.511], [10.711, 11.209, 22.851], [5.461, 10.09, 22.564], [7.293, 6.204, 20.708], [5.463, 7.711, 20.248], [5.46, 7.368, 22.365], [5.462, 4.839, 22.555], [7.209, 4.519, 24.374], [3.873, 3.571, 20.467], [8.961, 10.094, 22.558], [5.504, 2.338, 20.255], [7.211, 5.957, 22.845], [10.714, 7.325, 24.316], [10.709, 2.075, 24.328], [7.144, 3.541, 20.49], [1.96, 10.089, 22.56], [1.929, 9.63, 19.025], [3.659, 6.31, 20.732], [1.96, 8.616, 23.948], [3.697, 1.005, 20.625], [3.824, 5.046, 19.056], [8.962, 4.844, 22.562], [2.645, 6.831, 18.524], [8.965, 3.789, 18.861], [6.807, 8.864, 14.311], [7.228, 10.147, 18.796], [5.469, 2.118, 22.367], [8.961, 7.371, 22.362], [3.708, 9.765, 24.379], [10.692, 8.708, 20.516], [3.777, 8.884, 20.494], [9.011, 8.963, 18.696], [7.238, 5.007, 19.094], [1.961, 3.37, 23.953], [8.98, 7.609, 20.199], [5.46, 8.618, 23.951], [8.9, 7.634, 15.716], [5.576, 3.753, 18.439], [10.713, 5.955, 22.845], [3.712, 7.322, 24.32], [1.966, 7.366, 22.362], [10.709, 9.766, 24.375], [3.711, 11.203, 22.85], [10.51, 10.272, 19.027], [7.21, 7.325, 24.319], [7.211, 9.767, 24.377], [8.962, 2.123, 22.367], [2.019, 2.44, 20.271], [1.963, 4.837, 22.558], [7.15, 0.982, 20.717], [3.712, 4.516, 24.376], [3.712, 5.955, 22.846], [8.96, 8.621, 23.947], [5.463, 3.371, 23.949], [3.714, 2.074, 24.32], [8.884, 2.299, 20.285], [1.957, 2.116, 22.37], [5.594, 1.157, 18.587], [1.826, 4.297, 19.368], [7.211, 11.209, 22.852], [4.626, 2.538, 16.974], [9.009, 6.148, 18.711], [1.308, 2.438, 16.006], [8.962, 3.371, 23.954], [10.609, 10.317, 16.85], [10.726, 0.992, 20.719], [7.216, 2.076, 24.328], [7.378, 9.961, 16.833], [3.2, 4.094, 17.251], [2.07, 7.874, 20.3], [2.548, 7.464, 16.851], [5.404, 9.084, 18.679], [3.162, 1.327, 12.707], [0.962, 7.377, 16.459], [6.688, 2.511, 15.46], [8.421, 4.531, 16.047], [0.511, 9.156, 12.318], [5.527, 6.223, 18.87], [7.438, 8.531, 15.81], [5.097, 7.7, 14.622], [8.378, 3.064, 15.273], [0.334, 5.322, 14.488], [1.593, 3.183, 17.448], [3.084, 1.92, 18.316], [9.418, 1.979, 16.003], [10.455, 4.781, 19.327], [4.29, 0.668, 16.333], [3.486, 6.679, 15.767], [10.358, 4.594, 11.96], [10.548, 3.576, 20.667], [8.825, 0.998, 18.801], [0.435, 4.654, 17.507], [7.227, 8.721, 20.39], [0.289, 0.727, 15.518], [9.95, 6.027, 16.044], [1.904, 10.759, 15.037]]}, "run_times": ["melt and quench of 2 cells with the learned potential PET-MAD, 64 runs (170 atoms): 3,135 to 6,532 s each on 4 vCPUs (AMD EPYC).", "r²SCAN relaxation, 127 runs (170 atoms): 95 to 1,466 s each on 16 vCPUs (AMD EPYC, Intel Xeon).", "HSE06 single point, 4 runs (170 atoms): 606 to 835 s each on 16 vCPUs (AMD EPYC)."]}